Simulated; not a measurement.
{"formula": "NiO2", "space_group": "P-3m1", "property": "band gap", "method": {"name": "HSE06, without phonons or spin–orbit coupling, but for the values that name the coupling", "program": "dft", "known_error": "In our tests on eight compounds of Cr, Fe, Co or Ni without moments, HSE06's gap was always wider than the measured one, by 0.5 to 2.3 eV, about as much as it lay above plain r²SCAN's."}, "notes": ["If this gap lies between the filled and the empty d levels of Ni, HSE06 may overstate it, since in pyrite it sets such levels over 1 eV farther apart than GW does (Zhang and Jiang, 2021, Front. Chem. 9, 747972).", "HSE06's band edges were sought on its k-mesh, at points where the ground state's bands lie at or near their edges, and where its own levels pointed to a narrower gap. So a place that symmetry doesn't fix is usually taken from those bands, and is only rough.", "Coordinates of k are in the reciprocal axes of the conventional cell."], "values": {"band_gap_eV": 2.49, "gap_type": "indirect", "valence_top_at": "near k = (0.1, 0.1, 0)", "conduction_bottom_at": "near k = (0, 0.29, 0.32)", "least_direct_gap_eV": 2.73, "least_direct_gap_at": "near k = (0, 0.26, 0.26)", "band_gap_with_spin_orbit_eV": 2.48}, "structure": {"cell": {"a": 2.77, "c": 4.349}, "sites": [["Ni", "1a", 0, 0, 0], ["O", "2d", "1/3", "2/3", 0.2171]], "relaxed_in": "r²SCAN+U+rVV10 (U = 2.4 eV on Ni)", "starting_structure": "a calculated one from the Materials Project"}, "ground_state": {"method": "r²SCAN+U+rVV10", "program": "dft", "energy_above_hull_meV_per_atom": 151, "band_gap_eV": 1.48, "magnetic_order": "none"}, "notes_on_the_results": {"notes": ["The gap with spin–orbit coupling is HSE06's, less the 0.01 eV that the coupling takes from the gap in r²SCAN on this structure."]}, "run_times": {"this_property": ["HSE06 single point with band energies (3 atoms, 600 k-points, bands at 4 k-points): 19 s on 16 vCPUs (AMD EPYC).", "r²SCAN single point, 2 runs (3 atoms): 1 s (384 k-points) and 2 s (1,521 k-points) on 4 vCPUs (AMD EPYC).", "r²SCAN single point with band energies, 2 runs (3 atoms, 384 k-points): 3 s (bands at 256 k-points) and 4 s (bands at 31 k-points) on 4 vCPUs.", "r²SCAN+SOC single point with band energies (3 atoms, 384 k-points, with a search for the band edges): 28 s on 4 vCPUs (Intel Xeon).", "Together these used 7.6 vCPU-minutes.", "Of these, the runs added for a hybrid functional used 5.1 vCPU-minutes.", "Of these, the runs added for a study of the band edges with spin–orbit coupling used 2.5 vCPU-minutes."]}}